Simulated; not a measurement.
{"formula": "CeFe4P12", "space_group": "Im-3", "property": "a lanthanide's 4f levels, the gap with them, and whether a valence holds", "method": {"name": "r²SCAN+U on the 4f shell, starting from the crystal as relaxed in r²SCAN", "program": "our DFT code", "settings": {"U": 5, "valence": 4}, "run_in": "r²SCAN+U, with Ce⁴⁺ and U = 5 eV", "in_general": "The crystal is recalculated, unmoved, with U on the 4f electrons, their spins usually parallel, without spin–orbit coupling or multiplets. Gaps are mostly too narrow: at U = 5 eV, EuO gets 0.3 eV in its measured cell, against 0.9 measured (Steeneken, arXiv:1203.6771), and less if relaxed without U. Trivalent ions' 4f levels lie too low against anions' states (empty ones by 1.5–2.5 eV in four oxides), widening Ce³⁺'s gaps. Our DFT code or VASP gives the states and their weights on the 4f shell, and our own scripts steer the shell to its valence and read the levels from those weights.", "caveats": ["The U of 5 eV was chosen here among published values, partly by the measured gaps of the lanthanides' sesquioxides, which may have included this crystal."]}, "values": {"band_gap_with_the_4f_electrons_by_r²SCAN+U_in_eV": 0.32, "position_of_the_highest_filled_4f_level_by_r²SCAN+U_in_eV": null, "position_of_the_lowest_empty_4f_level_by_r²SCAN+U_in_eV": 0.4, "whether_the_4f_shell_keeps_its_valence_in_r²SCAN+U": true}, "structure": {"cell": {"a": 7.761}, "sites": [["Ce", "2a", 0, 0, 0], ["Fe", "8c", 0.25, 0.25, 0.25], ["P", "24g", 0, 0.151, 0.3513]], "relaxed_in": "r²SCAN", "starting_structure": "a calculated one from the Materials Project"}, "notes_on_the_results": {"notes": ["4f levels: our DFT code calculated the crystal again in r²SCAN+U, with U − J = 5 eV on Ce's 4f electrons, which are in the valence, without spin–orbit coupling and without moving an atom. It started Ce as Ce⁴⁺, 4f⁰.", "The shell keeps that count. Its empty orbitals take 0.98 electrons more, by mixing with the neighbours' states.", "The lowest empty 4f level is centred 0.4 eV above the top of the filled states that are less than half 4f.", "Band gap with the 4f electrons: 0.32 eV, from states that are 0% 4f to states that are 77% 4f. Between the states that are less than half 4f, it is about 1.0 eV."]}, "run_times": {"this_calculation": ["Our DFT code, r²SCAN+U ground state and band edges (17 atoms, 3×3×3 k-mesh): 9 s on 16 vCPUs (AMD EPYC)."]}}